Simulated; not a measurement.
{"step": "Ru(acac)3* → Ru(acac)2* + acac*", "covered_by": "acac*, 2 in the cell, or 1.3 a nm²", "abbreviations": {"acac": "acetylacetonate, C5H7O2"}, "face": "Ru(0001)", "about": "Part of a network of reactions for the thermal atomic layer deposition of Ru on itself. The slab was cut from the crystal at rev-vdW-DF2's lattice (a = 2.711, c = 4.276 Å), and is 6.4 Å thick, with its lowest 50% of atoms held. In rev-vdW-DF2's tests of this slab with Cl, CO and an adatom, a finer k-mesh than the energies' moved an energy of adsorption by up to 0.01 eV (0.5%), a wider cell (where the site was the same) by 0.01 eV (0.6%), and more held layers by 0.07 eV (3.3%), where the percentages are of those energies' mean size.", "method": "Plane-wave PAW DFT in our DFT code. rev-vdW-DF2 made the structures and vibrations, from starts that learned potentials proposed, and r²SCAN+rVV10, optB88-vdW and RPBE are single points on those structures. optB88-vdW is close kin to rev-vdW-DF2, so their agreement shows little. RPBE has no dispersion, so it binds large fragments too weakly, to the slab and to each other. A star marks what is adsorbed. Energies are electronic, with no zero-point energy unless they say so. PET-MAD ran with D3 dispersion. The slab is Ru100, with its lowest 50 atoms held, in a cell of 1.59 nm² by 27.5 Å, with a dipole correction. Its k-mesh is 2×2 shifted for structures and 3×3 shifted for energies, which are extrapolated from a Gaussian smearing of 0.2 eV. Each energy had a search for lower electronic states. rev-vdW-DF2's also tested for a magnet, and the other methods have spin only where it found one. In a bond or a structure the slab's atoms are marked (s) and the layer's (l), and z is from the slab's highest atom under the layer alone. Atoms count as bonded within 1.22 times the sum of their covalent radii plus 0.1 Å, and hollows of different stacking aren't told apart. Wavenumbers are with the slab held still, so by the reduced mass the stretch of a bond to one of its atoms is too low, by up to about half where that atom is much the lighter. The layer is held still too, so the stretch of a heavy atom's bond to one of its light atoms can be several times too low. The layer's copies are spectators, and whatever the equation names is added to them. Every structure has that same count, which stay whole on the slab but are arranged anew, and its energy is taken against the layer alone, as its own search arranged it, which needn't be the lowest way. What is added can squeeze the spectators into the rest of a small cell, which can cost more than on a wide face at this coverage. Only a metal atom that is added, bare or in a complex, may bond to spectators, and not if one of its ligands is their like. Any other bond to one counts as another species, and so as another step. Whether such a layer would form, or last at a process's temperature, isn't tested here. Each reactant and product is at its lowest found, in a cell of its own with the whole layer. But Ru(acac)3* was sought by landing the free molecule, so a lower form may lie behind a barrier. A path may pass through such a form, and the values still count from the given one.", "the_layer_alone_in_rev-vdW-DF2": {"copies_by_their_bonds": {"C to 1 Ru (×2); C to 2 Ru; O to 2 Ru (×2)": 2}}, "search": "The learned potential PET-MAD began 32 scans, tried tops in 128 further arrangements of the spectators, and refined the lowest. DFT tried 2 of its lowest paths, and a lower one may exist. Moves between sites, of the spectators too, are taken to be faster than the step.", "known_errors": ["Against 15 barriers of small molecules on Ru, Rh, Ir and NiAl, derived from measurements (three are those of functionals that match molecular beams, one of them RPBE), the mean absolute error was 0.41 eV (46% of the mean size) in rev-vdW-DF2, 0.50 (55%) in r²SCAN+rVV10, 0.35 (39%) in optB88-vdW and 0.16 (18%) in RPBE. On average rev-vdW-DF2 put the 7 from the gas 0.56 eV (77%) too low, the 5 splittings on the surface 0.29 eV (31%) too low and the 3 recombinations 0.28 eV (22%) too high. In rev-vdW-DF2, 29 differences between them of over 0.2 eV (0.87 on average) were 58% off, and 86% had the right sign. So rev-vdW-DF2 missed our pass mark (0.2 eV and 25%, with differences under 50% off and 85% right in sign). RPBE met it. Trends between faces are barely tested. No measured case had a halogen, a precursor or a large ligand, or was on Mo or a silicide.", "In all 26 whole reactions that were checked against tabulated enthalpies (of metal halides, carbonyls and RuO₄), all four methods put the way from the gaseous precursor to the film too far uphill, by a mean 1.6 to 1.9 eV a molecule (47% to 57% of the mean size). Their spread doesn't show this error, and how it's shared among the steps is unknown.", "That check is of clean faces. Among spectators only two values were checked, water's binding among O on Ru and CO's barrier to burning among O on Rh (with 0.44 of a layer, against the measured 0.5), and the mean absolute error was 0.18 eV (20% of the mean size) in rev-vdW-DF2, 0.33 (37%) in r²SCAN+rVV10, 0.18 (21%) in optB88-vdW and 0.27 (30%) in RPBE. These are too few for a pass.", "A lower arrangement may exist. A fragment that is no step's reactant has seldom had such a start.", "Of 161 random states and tops on covered faces, a search twice as long from another seed found one lower by over 0.1 eV for 29 (18%), by 1.12 eV at most, and only a higher one for 25. It found one for 1 of the 2 that had none.", "In 14 random cases with no spin in the narrower cells, VASP's r²SCAN+rVV10 gave the saddles' heights over their two ends within 0.008 eV of this program's on average (1.0% of their mean size), and 0.04 eV at worst."], "outcome": "The top is a saddle that was converged on DFT's forces, with a negative curvature along its mode. DFT relaxations from its two sides gave the structures before and after it. Those could stop at 0.05 eV/Å, so either may be a shelf and no true minimum. It's the highest point of a path of several stages, not all of which DFT followed. The reactants are still whole on both sides of this saddle, so it only changes how they're bound. A further search went on from there towards the products, and its top lies 0.45 eV lower in rev-vdW-DF2.", "top_above_the_reactants_eV": {"covered": {"rev-vdW-DF2": 0.7, "r²SCAN+rVV10": 0.82, "optB88-vdW": 0.62, "RPBE": 0.68, "range": "0.20 eV, 28% of their mean size (0.20 eV without RPBE)"}, "clean": {"rev-vdW-DF2": 0.41, "r²SCAN+rVV10": 0.45, "optB88-vdW": 0.37, "RPBE": 0.32}}, "top_above_the_free_molecule_eV": {"covered": {"rev-vdW-DF2": -1.62, "r²SCAN+rVV10": -2.17, "optB88-vdW": -1.79, "RPBE": 3.0, "range": "5.17 eV, 241% of their mean size (0.55 eV without RPBE)", "signs": "differ, but only by RPBE's"}, "clean": {"rev-vdW-DF2": -2.89, "r²SCAN+rVV10": -3.43, "optB88-vdW": -2.86, "RPBE": 1.33}}, "rise_of_the_top_from_the_clean_face_eV": {"rev-vdW-DF2": 1.26, "r²SCAN+rVV10": 1.26, "optB88-vdW": 1.07, "RPBE": 1.67, "range": "0.60 eV, 46% of their mean size (0.19 eV without RPBE)", "signs": "agree"}, "rates": {"about": "By transition-state theory, at kT/h over the highest in free energy of the top and the two sides, with no tunnelling, diffusion or count of equivalent paths. Where two fragments meet, a constant is per site, and is to be multiplied by both coverages. The adsorbate's atoms vibrate harmonically on a rigid slab, with imaginary modes and those under 50 cm⁻¹ raised to that, which understates the entropy of what is loosely bound. They leave out the layer's own vibrations and the entropy of its arrangements. The products apart have no energy here, so no rise to them is counted.", "°C": [200, 300, 400], "forward": {"rev-vdW-DF2_zero_point_change_to_the_top_eV": 0.05, "rev-vdW-DF2_prefactor_over_the_top_at_300_°C_per_s": "7.6e+12", "log10_rate_constant_per_s": {"rev-vdW-DF2": [4.8, 6.3, 7.3], "r²SCAN+rVV10": [3.5, 5.2, 6.4], "optB88-vdW": [5.7, 7.0, 7.9], "RPBE": [5.0, 6.5, 7.5], "range": [2.2, 1.8, 1.5], "range_without_RPBE": [2.2, 1.8, 1.5]}}, "from_the_gas": {"about": "Of an ideal gas that is trapped at every collision, and then either leaves or takes this step, on 15 sites a nm². It assumes a free way to where the path begins, which may be a ready hole in the layer, so the real chance may be orders of magnitude lower.", "collisions_per_site_and_s_at_10_Pa": [4000.0, 3700.0, 3400.0], "log10_chance_per_collision_if_the_way_in_is_free": {"rev-vdW-DF2": [0.0, 0.0, 0.0], "r²SCAN+rVV10": [0.0, 0.0, 0.0], "optB88-vdW": [0.0, 0.0, 0.0], "RPBE": [-42.7, -37.1, -33.2], "range": [42.7, 37.1, 33.2], "range_without_RPBE": [0.0, 0.0, 0.0]}}}, "in_rev-vdW-DF2": {"apart": {"Ru(acac)3*": "C to 1 Ru (×6); H to 1 Ru; O to 1 Ru (×3)"}, "along_the_path": {"before": {"eV_against_the_top_on_the_structures_mesh": -0.13, "parting_Ru1–O43_Å": 2.08, "bonded": "Ru to 1 Ru; C to 1 Ru (×5); O to 1 Ru (×3)"}, "top": {"eV_against_the_top_on_the_structures_mesh": 0.0, "parting_Ru1–O43_Å": 2.08, "bonded": "Ru to 1 Ru; C to 1 Ru (×5); O to 1 Ru (×3)"}, "after": {"eV_against_the_top_on_the_structures_mesh": -0.5, "parting_Ru1–O43_Å": 2.2, "bonded": "Ru to 3 Ru; C to 1 Ru (×5); O to 1 Ru (×2); C to 2 Ru; O to 3 Ru"}}, "at_the_top": {"bonds_to_the_slab_Å": {"Ru1–Ru(s)": [2.83], "C6–Ru(s)": [2.16], "O7–Ru(s)": [2.03], "C8–Ru(s)": [2.26], "C34–Ru(s)": [2.2], "O35–Ru(s)": [2.06], "C36–Ru(s)": [2.28], "C38–Ru(s)": [2.29], "O43–Ru(s)": [2.13]}, "own_bonds_Å": {"C2–C6": 1.51, "Ru1–O7": 2.1, "C6–O7": 1.44, "C6–C8": 1.49, "C8–C10": 1.43, "C10–C11": 1.5, "Ru1–O15": 2.02, "C10–O15": 1.28, "C16–C20": 1.51, "Ru1–O21": 2.03, "C20–O21": 1.28, "C20–C22": 1.4, "C22–C24": 1.4, "C24–C25": 1.51, "Ru1–O29": 2.02, "C24–O29": 1.29, "C30–C34": 1.52, "C34–O35": 1.4, "C34–C36": 1.47, "C36–C38": 1.43, "C38–C39": 1.51, "Ru1–O43": 2.08, "C38–O43": 1.38}, "bader_charge_e": -1.35, "bader_charges_e": {"Ru1": 1.33, "C2": 0.03, "C6": 0.31, "O7": -0.95, "C8": -0.14, "C10": 0.74, "C11": 0.02, "O15": -1.09, "C16": 0.02, "C20": 0.75, "O21": -1.06, "C22": -0.06, "C24": 0.72, "C25": 0.02, "O29": -1.04, "C30": 0.02, "C34": 0.4, "O35": -0.98, "C36": -0.11, "C38": 0.45, "C39": 0.04, "O43": -1.04}, "work_function_eV": {"the_layer_alone": 4.42, "with_it": 3.35}, "wavenumbers_cm-1": "60i 37 46 64 75 81 86 97 104 114 135 141 142 158 164 181 188 199 205 208 213 216 233 238 246 252 258 266 268 292 299 307 318 330 362 386 404 416 428 434 442 458 505 518 532 560 562 575 587 601 627 641 663 680 757 758 770 803 805 854 896 929 933 934 958 986 994 999 1003 1004 1008 1009 1013 1015 1016 1050 1064 1130 1158 1177 1183 1193 1256 1264 1333 1334 1337 1344 1345 1347 1369 1391 1396 1399 1400 1410 1413 1417 1417 1419 1422 1423 1428 1435 1448 1461 1508 1528 2902 2913 2923 2936 2949 2954 2963 2980 2984 3000 3001 3007 3010 3034 3035 3043 3046 3047 3068 3087 3112", "to_the_nearest_spectators_Å": ["H37–H(l) 1.84", "H40–H(l) 1.86"], "structure_Å": "Ru1 0.00 0.00 2.58; C2 2.26 3.21 3.01; H3 1.84 2.95 4.00; H4 2.38 4.31 2.96; H5 3.25 2.75 2.90; C6 1.31 2.78 1.91; O7 1.34 1.36 1.70; C8 -0.06 3.35 2.05; H9 -0.01 4.43 2.27; C10 -1.12 2.74 2.79; C11 -2.24 3.59 3.30; H12 -2.24 4.59 2.85; H13 -2.15 3.67 4.40; H14 -3.18 3.09 3.07; O15 -1.22 1.51 3.13; C16 -1.99 -1.55 6.09; H17 -1.87 -2.65 6.09; H18 -2.97 -1.33 5.64; H19 -1.97 -1.20 7.12; C20 -0.90 -0.91 5.26; O21 -1.02 -1.04 4.00; C22 0.17 -0.28 5.92; H23 0.18 -0.29 7.01; C24 1.26 0.29 5.26; C25 2.45 0.77 6.04; H26 2.70 1.81 5.76; H27 3.33 0.16 5.78; H28 2.28 0.71 7.12; O29 1.37 0.46 3.99; C30 -2.84 -3.33 2.95; H31 -3.80 -2.82 2.79; H32 -2.49 -3.12 3.97; H33 -3.01 -4.41 2.84; C34 -1.82 -2.85 1.93; O35 -1.87 -1.48 1.67; C36 -0.48 -3.44 2.07; H37 -0.53 -4.41 2.57; C38 0.85 -2.91 2.11; C39 1.85 -3.59 3.02; H40 2.85 -3.61 2.56; H41 1.57 -4.62 3.24; H42 1.91 -3.01 3.96; O43 1.20 -1.58 1.95; Ru(s) 0.40 0.97 -0.05; Ru(s) 1.77 3.39 -0.10; Ru(s) -0.92 3.37 -0.04; Ru(s) -2.26 -3.66 -0.07; Ru(s) -0.98 -1.29 -0.18; Ru(s) 0.44 -3.70 0.00; Ru(s) 1.77 -1.38 -0.09; H(l) -0.64 -6.24 2.71; H(l) 4.60 -3.00 2.56"}}, "notes": ["On the clean face, the reactants are still whole on both sides of the saddle, so it only changes how they're bound.", "In RPBE the reactant lies above the free molecule at this structure, so barriers and rates from that state mean little there."], "doubts": ["The barrier to getting through the layer from the gas has no estimate here, and may be what limits this step."], "run_times": ["a search for a fragment's layers with the learned potential PET-MAD (226 atoms): 8,138 s on 16 vCPUs (AMD EPYC).", "anneals by molecular dynamics, and relaxations with a learned potential, and not DFT (128 atoms): 117 s on one shared H100.", "relaxations with a learned potential, and not DFT (128 atoms): 2 s on one shared H100.", "rev-vdW-DF2 relaxation of a slab in our DFT code, 4 runs (128 atoms): 209 to 573 s each on 16 vCPUs (AMD EPYC).", "rev-vdW-DF2 single point on a slab in our DFT code, with a search for lower electronic states, 2 runs (128 atoms): 76 to 929 s each on 16 vCPUs (AMD EPYC).", "a search for a fragment's poses with the learned potential PET-MAD (143 atoms): 813 s on 16 vCPUs (AMD EPYC).", "a search for a step's saddles with the learned potential PET-MAD, 3 runs (143 to 171 atoms): 2,295 to 4,607 s each on 16 vCPUs (AMD EPYC, Intel Xeon).", "a search for a fragment's poses among spectators with the learned potential PET-MAD (171 atoms): 1,771 s on 16 vCPUs (Intel Xeon).", "rev-vdW-DF2 search for a saddle and its ends in our DFT code, with the learned potential PET-MAD choosing the steps, 2 runs (171 atoms): 1,906 to 2,890 s each on 16 vCPUs (AMD EPYC).", "r²SCAN+rVV10 single point on a slab in our DFT code, with a search for lower electronic states, 2 runs (128 to 171 atoms): 712 to 844 s each on 16 vCPUs (Intel Xeon).", "optB88-vdW single point on a slab in our DFT code, with a search for lower electronic states, 2 runs (128 to 171 atoms): 130 to 281 s each on 16 vCPUs (AMD EPYC, Intel Xeon).", "RPBE single point on a slab in our DFT code, with a search for lower electronic states, 2 runs (128 to 171 atoms): 120 to 121 s each on 16 vCPUs (AMD EPYC).", "a run of our DFT code that needed more memory (171 atoms): 555 s on 16 vCPUs (AMD EPYC).", "rev-vdW-DF2 single point on a slab in our DFT code, with a search for lower electronic states (171 atoms): 548 s on 32 vCPUs (AMD EPYC).", "rev-vdW-DF2 force constants of an adsorbate by finite differences in our DFT code, 8 runs (171 atoms): 1,287 to 3,029 s each on 16 vCPUs (AMD EPYC, Intel Xeon)."]}